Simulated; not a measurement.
{"formula": "Zn3Te2Se", "space_group": "Cc", "property": "surface energy and band edges", "of": {"face": "(1 3 -3)", "terminations": ["half a plane of Zn, with Zn4Te4Se2 at 0.11 Å beneath it as cut", "half a plane of Zn, with Zn at 1.87 Å beneath it as cut"]}, "method": {"name": "r²SCAN+rVV10 on a slab", "program": "dft", "known_error": "In our r²SCAN tests on ten faces, ionisation energies were 0.8 eV too low on average and up to 1.7 (MgO and ZnO), and seven faces' affinities 0.4 eV off on average and up to 1.2; the surface energy is untested."}, "notes": ["The band edges are the crystal's own, and leave out the face's states in the gap, which either side may hold.", "The cut leaves half of one plane on each side, and a face that ends in a whole plane can have very different values.", "The cut breaks 6.0 Zn–Te (2.62 to 2.64 Å) and 2.7 Zn–Se (2.46 to 2.48 Å) bonds per nm², for the two new faces together.", "The slab's two sides differ, so its energy and stress are their means, and any pair of numbers is in the order of the terminations.", "The slab is bare and stoichiometric. A learned potential (PET-OMat) chose its cut and starting positions, from which r²SCAN+rVV10 relaxed it, with its middle held. A reconstruction may have been missed.", "The remaining notes are on the crystal's structure and ground state.", "The gap in r²SCAN+rVV10 is typically 20 to 30% too narrow, by our tests.", "With spin–orbit coupling a gap in r²SCAN+rVV10 is usually too narrow, so it needn't be nearer the real one than the gap without."], "caution": "Some of these results are doubtful; see the notes after them.", "values": {"mean_surface_energy_J_per_m2": 0.55, "ionisation_energy_eV": [5.57, 5.42], "electron_affinity_eV": [3.84, 3.7], "filled_surface_states_above_valence_top_eV": 0.35, "empty_surface_states_below_conduction_bottom_eV": 0.5, "mean_tensile_surface_stress_averaged_over_directions_N_per_m": 0.4, "outer_atoms_move_out_from_slab_middle_A": [{"Zn": -0.6}, {"Zn": -0.81}]}, "structure": {"cell": {"a": 7.269, "b": 12.589, "c": 7.265, "beta": 109.43}, "sites": [["Zn", "4a", 0, 0.0751, 0], ["Zn", "4a", 0.0044, 0.2396, 0.5187], ["Zn", "4a", 0.0268, 0.4165, 0.0199], ["Te", "4a", 0.3847, 0.0846, 0.1374], ["Te", "4a", 0.3854, 0.253, 0.6371], ["Se", "4a", 0.3853, 0.42, 0.1382]], "relaxed_in": "r²SCAN+rVV10", "starting_structure": "a calculated one from the Alexandria database", "slab": {"atoms": 192, "thickness_A": 16.8, "surface_cell": {"a": 12.59, "b": 24.1, "gamma": 100.0}}}, "ground_state": {"method": "r²SCAN+rVV10", "program": "dft", "energy_above_hull_meV_per_atom": 13, "magnetic_order": "none"}, "notes_on_the_results": {"notes": ["Relaxing forms new Zn–Zn bonds of 2.49 Å.", "It moves Zn atoms by up to 1.8 Å, so the values are of a face that has rearranged, and may no longer end as it was cut.", "A calculation of the band edges in HSE06 failed.", "The values leave out spin–orbit coupling, which takes the crystal's gap from 1.72 to 1.51 eV, and can move both band edges.", "Another cut of this face gives 0.46 J/m², as the mean of its two sides."]}, "run_times": {"this_property": ["The learned potential PET-OMat, first guess at the structure, which DFT may not use (12 atoms): 8 s on 4 vCPUs (Intel Xeon).", "The learned potential PET-OMat, screening and relaxations of candidate slabs, 4 runs (at most 128 atoms): from 65 s (1 face) to 6.5 min (15 faces) on 16 vCPUs, summing to 11 min.", "r²SCAN+rVV10 single point, 20 runs: from 16 s (24 atoms, 24 k-points) to 9.3 min (192 atoms, 6 k-points, cell with vacuum) on 16 vCPUs (AMD EPYC), summing to 43 min.", "r²SCAN+rVV10 single point, 8 runs: from 12 s (12 atoms, 48 k-points) to 2.5 min (24 atoms, 9 k-points, cell with vacuum) on 4 vCPUs, summing to 5.4 min.", "r²SCAN+rVV10 single point (60 atoms, 4 k-points, cell with vacuum): 4 s on one H100 GPU.", "r²SCAN+rVV10 single point (192 atoms, 15 k-points, cell with vacuum): 14 min on 32 vCPUs (AMD EPYC).", "r²SCAN+rVV10 relaxation in a fixed cell, 3 runs (cell with vacuum, 4 steps): from 4 s (24 atoms, 9 k-points) to 5 s (60 atoms, 4 k-points) on one H100 GPU, summing to 13 s.", "r²SCAN+rVV10 relaxation in a fixed cell, 7 runs (cell with vacuum): from 35 s (36 atoms, 9 k-points, 4 steps) to 13 min (120 atoms, 2 k-points, 22 steps) on 16 vCPUs (AMD EPYC), summing to 32 min.", "r²SCAN+rVV10 single point with band energies, 4 runs (cell with vacuum): from 58 s (36 atoms, 9 k-points, bands at 20 k-points) to 6.5 min (96 atoms, 4 k-points, bands at 14 k-points) on 16 vCPUs (AMD EPYC), summing to 13 min.", "r²SCAN+rVV10 single point with band energies, 2 runs (12 atoms, bands at 1 k-point): 18 s (3×3×3 k-mesh) and 19 s (36 k-points) on 4 vCPUs (AMD EPYC).", "r²SCAN+rVV10 single point with band energies (192 atoms, 6 k-points, bands at 10 k-points, cell with vacuum): 14 min on 32 vCPUs (AMD EPYC).", "HSE06 single point with band energies (12 atoms, 36 k-points, bands at 2 k-points): 41 s on 16 vCPUs (AMD EPYC).", "HSE06 single point, 3 runs (cell with vacuum): from 4.3 min (60 atoms, 1 k-point) to 7.7 min (24 atoms, 4 k-points) on 16 vCPUs (AMD EPYC), summing to 18 min.", "HSE06 single point (60 atoms, 2 k-points, cell with vacuum): 12 min on 32 vCPUs (AMD EPYC).", "HSE06 single point, out of memory (120 atoms, 2 k-points, cell with vacuum): 9 s on 16 vCPUs (AMD EPYC).", "Together these used 53 vCPU-hours and 17 s of an H100.", "These runs were for 6 cuts of its faces together."]}}